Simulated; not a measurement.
{"step": "Rh(acac)2* → Rh(CH3C(O)CHC(CH2)O)(acac)* + H*", "abbreviations": {"acac": "acetylacetonate, C5H7O2"}, "face": "Rh(100)", "about": "Part of a network of reactions for the thermal atomic layer deposition of Rh on itself. The slab was cut from the crystal at rev-vdW-DF2's lattice (a = 3.811 Å), and is 7.6 Å thick, with its lowest 60% of atoms held. In rev-vdW-DF2 its surface energy is 14% above that of the lowest face that was tried, (111). In rev-vdW-DF2's tests of this slab with Cl, CO and an adatom, a finer k-mesh than the energies' moved an energy of adsorption by up to 0.01 eV (0.6%), a wider cell (where the site was the same) by 0.007 eV (0.4%), and more held layers by 0.02 eV (1.1%), where the percentages are of those energies' mean size.", "method": "Plane-wave PAW DFT in our DFT code. rev-vdW-DF2 made the structures and vibrations, from starts that learned potentials proposed, and r²SCAN+rVV10, optB88-vdW and RPBE are single points on those structures. optB88-vdW is close kin to rev-vdW-DF2, so their agreement shows little, and RPBE has no dispersion, so it binds large fragments too weakly. A star marks what is adsorbed. Each fragment is alone in its cell on a clean face, where a film that grows is crowded and rough. Energies are electronic, with no zero-point energy unless they say so. The slab is Rh125, with its lowest 75 atoms held, in a cell of 1.82 nm² by 25 Å, with a dipole correction. Its k-mesh is 2×2 shifted for structures and 3×3 shifted for energies, which are extrapolated from a Gaussian smearing of 0.2 eV. Each energy had a search for lower electronic states. rev-vdW-DF2's also tested for a magnet, and the other methods have spin only where it found one. Wavenumbers are with the slab held still, so by the reduced mass the stretch of a bond to one of its atoms is too low, by up to about half where that atom is much the lighter. Reactants and products are each at their lowest found, and apart, from runs that aren't among those timed here. Atoms count as bonded within 1.22 times the sum of their covalent radii plus 0.1 Å, and hollows of different stacking aren't told apart.", "search": "The learned potential PET-MAD began 18 scans and 40 guesses with the bonds half made, and refined the lowest, which it also tried at 24 other places. Another learned potential climbed from 32 copies of the lowest tops. DFT tried 4 of the lowest paths, and a lower one may exist. Moves between sites and conformers are taken to be faster than the step. One calculator jumped between all these structures, which is the likely cause of any warning on its trajectory's energy.", "known_errors": ["Against 15 barriers of small molecules on Ru, Rh, Ir and NiAl, derived from measurements (three are those of functionals that match molecular beams, one of them RPBE), the mean absolute error was 0.41 eV (46% of the mean size) in rev-vdW-DF2, 0.50 (55%) in r²SCAN+rVV10, 0.35 (39%) in optB88-vdW and 0.16 (18%) in RPBE. On average rev-vdW-DF2 put the 7 from the gas 0.56 eV (77%) too low, the 5 splittings on the surface 0.29 eV (31%) too low and the 3 recombinations 0.28 eV (22%) too high. In rev-vdW-DF2, 29 differences between them of over 0.2 eV (0.87 on average) were 58% off, and 86% had the right sign. So rev-vdW-DF2 missed our pass mark (0.2 eV and 25%, with differences under 50% off and 85% right in sign). RPBE met it. Trends between faces are barely tested. No measured case had a halogen, a precursor or a large ligand, or was on Mo or a silicide.", "In all 26 whole reactions that were checked against tabulated enthalpies (of metal halides, carbonyls and RuO₄), all four methods put the way from the gaseous precursor to the film too far uphill, by a mean 1.6 to 1.9 eV a molecule (47% to 57% of the mean size). Their spread doesn't show this error, and how it's shared among the steps is unknown.", "A random 162 steps were searched again on PET-MAD alone, about three times as hard and from another seed. In rev-vdW-DF2 its top was over 0.1 eV lower (about 14% of a typical barrier) in 24, and that much higher in 11. Only 10 of the lower ones were converged saddles that lead to the products, and those were at most 0.5 eV lower.", "As a test of the program alone, VASP made r²SCAN+rVV10 single points on the same structures for 1099 steps of smaller fragments without spin. Its barriers differed from our DFT code's by a mean 0.004 eV (0.6% of their mean size), and by at most 0.03."], "outcome": "The top is a saddle that was converged on DFT's forces, with a negative curvature along its mode. DFT relaxations from its two sides gave the structures before and after it. Those could stop at 0.05 eV/Å, so either may be a shelf and no true minimum.", "top_above_the_reactants_eV": {"rev-vdW-DF2": 0.31, "r²SCAN+rVV10": 0.32, "optB88-vdW": 0.36, "RPBE": 0.24, "range": "0.12 eV, 39% of their mean size (0.05 eV without RPBE)"}, "reaction_energy_eV": {"rev-vdW-DF2": -0.38, "r²SCAN+rVV10": -0.43, "optB88-vdW": -0.35, "RPBE": -0.42, "range": "0.08 eV, 20% of their mean size (0.08 eV without RPBE)", "signs": "agree"}, "rates": {"about": "By transition-state theory, at kT/h over the highest in free energy of the top and the two sides, with no tunnelling, diffusion or count of equivalent paths. Where two fragments meet, a constant is per site, and is to be multiplied by both coverages. The adsorbate's atoms vibrate harmonically on a rigid slab, with imaginary modes and those under 50 cm⁻¹ raised to that, which understates the entropy of what is loosely bound.", "°C": [200, 300, 400], "forward": {"rev-vdW-DF2_zero_point_change_to_the_top_eV": -0.09, "rev-vdW-DF2_prefactor_over_the_top_at_300_°C_per_s": "3.7e+12", "log10_rate_constant_per_s": {"rev-vdW-DF2": [10.3, 10.7, 11.0], "r²SCAN+rVV10": [10.1, 10.6, 10.9], "optB88-vdW": [9.8, 10.3, 10.6], "RPBE": [11.0, 11.3, 11.5], "range": [1.2, 1.0, 0.9], "range_without_RPBE": [0.5, 0.4, 0.4]}}, "backward": {"rev-vdW-DF2_zero_point_change_to_the_top_eV": 0.0, "rev-vdW-DF2_prefactor_over_the_top_at_300_°C_per_s": "6.0e+12", "log10_rate_constant_per_s": {"rev-vdW-DF2": [5.5, 6.8, 7.7], "r²SCAN+rVV10": [4.9, 6.3, 7.3], "optB88-vdW": [5.2, 6.6, 7.5], "RPBE": [5.7, 7.0, 7.9], "range": [0.8, 0.7, 0.6], "range_without_RPBE": [0.6, 0.5, 0.4]}}}, "in_rev-vdW-DF2": {"apart": {"Rh(acac)2*": "Rh to 1 Rh; C to 1 Rh (×6); O to 1 Rh (×2)", "Rh(CH3C(O)CHC(CH2)O)(acac)*": "Rh to 1 Rh; C to 1 Rh (×4); C to 2 Rh; O to 1 Rh", "H*": "H to 2 Rh"}, "along_the_path": {"before": {"eV_against_the_top_on_the_structures_mesh": -0.18, "parting_C2–H3_Å": 1.1, "bonded": "Rh to 1 Rh; C to 1 Rh (×3); O to 1 Rh; C to 2 Rh"}, "top": {"eV_against_the_top_on_the_structures_mesh": 0.0, "parting_C2–H3_Å": 1.38, "bonded": "Rh to 1 Rh; C to 1 Rh (×5); H to 1 Rh; O to 1 Rh; C to 2 Rh"}, "after": {"eV_against_the_top_on_the_structures_mesh": -0.68, "parting_C2–H3_Å": 3.28, "bonded": "Rh to 1 Rh; C to 1 Rh (×4); H to 2 Rh; O to 1 Rh; C to 2 Rh"}}, "at_the_top": {"bonds_to_the_slab_Å": {"Rh1–Rh(s)": [2.47], "C2–Rh(s)": [2.29], "H3–Rh(s)": [1.72], "C6–Rh(s)": [2.54], "C8–Rh(s)": [2.2], "C20–Rh(s)": [2.15], "O21–Rh(s)": [2.19], "C22–Rh(s)": [2.35, 2.42], "C24–Rh(s)": [2.21]}, "own_bonds_Å": {"C2–H3": 1.38, "C2–C6": 1.48, "Rh1–O7": 2.02, "C6–O7": 1.29, "C6–C8": 1.46, "C8–C10": 1.44, "C10–C11": 1.5, "Rh1–O15": 1.99, "C10–O15": 1.28, "C16–C20": 1.51, "Rh1–O21": 2.03, "C20–O21": 1.36, "C20–C22": 1.45, "C22–C24": 1.47, "C24–C25": 1.51, "Rh1–O29": 1.97, "C24–O29": 1.31}, "bader_charge_e": -0.45, "bader_charges_e": {"Rh1": 0.95, "C2": -0.1, "C6": 0.72, "O7": -1.05, "C8": -0.12, "C10": 0.73, "C11": 0.01, "O15": -1.06, "C16": 0.03, "C20": 0.51, "O21": -1.0, "C22": -0.13, "C24": 0.62, "C25": 0.02, "O29": -1.01}, "work_function_eV": {"clean": 5.37, "with_it": 4.53}, "d_band_centre_of_the_bonded_atoms_when_clean_eV": -1.69, "largest_move_of_a_slab_atom_Å": 0.17, "wavenumbers_cm-1": "590i 52 58 69 98 109 141 156 162 165 178 183 205 221 223 235 244 249 271 281 293 318 321 338 343 383 409 431 440 453 463 528 545 582 625 663 667 688 802 822 845 876 881 912 922 960 981 981 992 995 998 1081 1097 1105 1161 1162 1220 1235 1295 1336 1337 1341 1373 1378 1389 1389 1398 1405 1409 1411 1417 1418 1439 1591 2886 2903 2912 2951 2957 2974 2983 2994 2995 3001 3016 3020 3064", "structure_Å": "Rh1 0.00 0.00 2.44; C2 3.37 -2.62 2.45; H3 4.29 -2.55 1.42; H4 3.46 -3.66 2.76; H5 4.00 -1.95 3.04; C6 1.98 -2.11 2.39; O7 1.80 -0.87 2.71; C8 0.90 -3.07 2.18; H9 1.22 -4.11 2.25; C10 -0.47 -2.85 2.57; C11 -1.30 -4.02 3.03; H12 -1.17 -4.11 4.13; H13 -2.36 -3.84 2.83; H14 -0.98 -4.96 2.56; O15 -1.01 -1.69 2.70; C16 -3.32 2.49 2.92; H17 -3.14 2.25 3.98; H18 -3.56 3.55 2.82; H19 -4.18 1.89 2.58; C20 -2.08 2.12 2.12; O21 -1.85 0.78 2.12; C22 -1.00 3.07 2.03; H23 -1.31 4.11 2.22; C24 0.43 2.87 2.30; C25 1.19 4.05 2.88; H26 0.86 5.00 2.44; H27 1.03 4.07 3.97; H28 2.27 3.93 2.69; O29 0.95 1.71 2.66; Rh(s) 0.41 0.06 0.00; Rh(s) 3.11 -2.59 0.17; Rh(s) 0.39 -2.67 0.08; Rh(s) -2.30 2.78 0.09; Rh(s) -2.32 0.08 0.10; Rh(s) 0.45 2.83 0.10"}}, "notes": ["Whatever has over nine atoms other than H is in a wider cell than the rest. Each energy is taken against its own cell's clean slab."], "run_times": ["a search for a fragment's poses with the learned potential PET-MAD (154 atoms): 1,395 s on 16 vCPUs (AMD EPYC).", "a search for a step's saddles with the learned potential PET-MAD (154 atoms): 2,094 s on 16 vCPUs (AMD EPYC).", "rev-vdW-DF2 search for a saddle and its ends in our DFT code, with the learned potential PET-MAD choosing the steps, 2 runs (154 atoms): 2,580 to 8,612 s each on 16 vCPUs (Intel Xeon).", "rev-vdW-DF2 relaxation of a slab in our DFT code (125 atoms): 209 s on 16 vCPUs (Intel Xeon).", "a run of our DFT code that needed more memory, 2 runs (125 to 154 atoms): 356 to 912 s each on 16 vCPUs (AMD EPYC, Intel Xeon).", "rev-vdW-DF2 single point on a slab in our DFT code, with a search for lower electronic states, 2 runs (125 to 154 atoms): 571 to 1,073 s each on 32 vCPUs (AMD EPYC, Intel Xeon).", "r²SCAN+rVV10 single point on a slab in our DFT code, with a search for lower electronic states, 2 runs (125 to 154 atoms): 507 to 561 s each on 16 vCPUs (AMD EPYC, Intel Xeon).", "optB88-vdW single point on a slab in our DFT code, with a search for lower electronic states, 2 runs (125 to 154 atoms): 151 to 531 s each on 16 vCPUs (AMD EPYC, Intel Xeon).", "RPBE single point on a slab in our DFT code, with a search for lower electronic states, 2 runs (125 to 154 atoms): 224 to 285 s each on 16 vCPUs (Intel Xeon).", "rev-vdW-DF2 single point on a slab in our DFT code, with a search for lower electronic states (125 atoms): 210 s on 16 vCPUs (Intel Xeon).", "searches for saddles and their ends with a learned potential, and not DFT (154 atoms): 21 s on one shared H100.", "rev-vdW-DF2 force constants of an adsorbate by finite differences in our DFT code, 5 runs (154 atoms): 1,259 to 5,084 s each on 16 vCPUs (AMD EPYC, Intel Xeon)."]}